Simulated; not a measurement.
{"material": "amorphous Ge₃₃Te₃₅Se₃₂", "family": "selector and phase-change alloys", "design": {"base": "Ge", "second": "Te", "second_percent": 35, "third": "Se", "third_percent": 32, "fourth": null, "fourth_percent": 0}, "nominal_atomic_percent": {"Ge": 33.0, "Se": 32.0, "Te": 35.0}, "method": "A learned potential (a NEP) cooled 6 melts of about 100 atoms (starting temperature 1200 K) at 0.7 K/ps, under 0.3 GPa, and another, PET-MAD, annealed them. r²SCAN+rVV10 then relaxed each glass's atoms and volume at 0 K. The melts were cooled under a load, which was chosen to bring six trial glasses near their measured densities. So fast a quench leaves more disorder than a real glass has, and the composition may really crystallise or unmix. The cells were relaxed in r²SCAN+rVV10 at one k-point, without spin, first by VASP and then more tightly by our DFT code, which moved a cell's atoms by up to 1.27 Å. The density, the neighbours, the spectrum and HSE06's levels are our DFT code's, of the cells as it left them. The moduli, the formation energy and any dielectric constant are VASP's, of the cells as VASP had left them. A cell counts as relaxed if no force is over 0.15 eV/Å. A learned potential proposes how the ions follow a strain or a field, and directions in which it slides are pinned. That can leave one cell's modulus a fifth too high. The moduli are Voigt's averages, an upper bound. Neighbours are counted within 0.4 Å of the sum of their covalent radii but not across four-membered rings, and their means are over the atoms. The mean bond length averages each kind of bond's median. The formation energy is from the elements' crystals and molecules, whose runs had their own cutoff and k-meshes, with no correction. The electrons' responses are plain r²SCAN's. The spectrum is our DFT code's, of independent electrons on a 2×2×2 mesh, with the empty bands raised by HSE06's shift. Tauc's line is fitted where α is 100,000 to 400,000 per cm. The index is at 1550 nm, from that spectrum alone. The index leaves out the defects' absorption, below the Tauc gap or under 0.25 eV in r²SCAN. From that cut up to the foot of the range of Tauc's fit, or to 0.2 eV above the cut if that is higher, ε₂ is capped by a curve of Tauc's form, (1 − cut/E)², which is scaled to meet the spectrum there, so that ε₂ falls to zero with no step. That shape is a choice. The index's standard error holds the cut and the cap still. A nearly gapless cell's index can be a fifth from the others'. In plain r²SCAN the mean gap of the cells is 0.67 eV at Γ, but 0.59 eV on the spectrum's mesh, so a gap at Γ can overstate a cell's band gap.", "check_against_measurements": {"summary": "Against measurements on chalcogenide films and glasses, this method's mean error, and its root-mean-square error in a change, were: density 3% low and 4% (32 cases, and 1 with no value); Young's modulus 14% low and 20% (32 cases); index 7% high and 11% (18 cases); dielectric constant κ 4% high and 24% (8 cases, and 2 with no value); Tauc gap 22% low and 29% (27 cases). Over amorphous materials of all sorts, they were 1% high and 2% for 50 bond lengths, and 1% high and 13% for 53 coordination numbers. Between like materials the Tauc gap did no better than predicting no change. There were too few cases to judge dielectric constant κ. No formation energy or thermal conductivity was compared. The check didn't have the cap on the spectrum, or our DFT code's relaxation, spectra and levels, so the errors with those are untested.", "properties": {"density": {"bar": "met", "least_change_taken_as_resolved": "10%"}, "Young's modulus": {"bar": "missed, with an error in a change of 20%, against a bar of 13% and 44% for predicting no change", "least_change_taken_as_resolved": "22%"}, "refractive index": {"bar": "missed, with an error in a change of 11%, against a bar of 3.5% and 22% for predicting no change", "least_change_taken_as_resolved": "13%"}, "mean bond length": {"bar": "missed, with an error in a change of 2.7% among films, against a bar of 2% and 22% for predicting no change", "least_change_taken_as_resolved": "4%"}, "mean coordination number": {"bar": "missed, with an error in a change of 13% (15% among films), against a bar of 10% and 69% for predicting no change", "least_change_taken_as_resolved": "17%"}}, "failed": {"Tauc gap, between like materials": "an error in a change of 29%, against a bar of 9% and 24% for predicting no change"}}, "density_g_per_cm3": {"mean": 4.896, "standard_error": 0.038, "cells": 6}, "youngs_modulus_gpa": null, "refractive_index": {"mean": 3.331, "standard_error": 0.064, "cells": 6}, "static_dielectric_constant": {"mean": 16.709, "standard_error": 0.772, "cells": 3}, "tauc_gap_ev": {"mean": 0.847, "standard_error": 0.033, "cells": 6}, "mean_coordination": {"mean": 2.68, "standard_error": 0.012, "cells": 6}, "mean_bond_length_angstrom": {"mean": 2.526, "standard_error": 0.008, "cells": 6}, "formation_energy_ev_per_atom": {"mean": -0.062, "standard_error": 0.002, "cells": 6}, "reuss_lower_bound_on_youngs_modulus_gpa": null, "neighbours": {"Ge": {"Ge": {"number": 0.222, "median_distance_angstrom": 2.503}, "Se": {"number": 1.939, "median_distance_angstrom": 2.396}, "Te": {"number": 1.601, "median_distance_angstrom": 2.631}}, "Se": {"Ge": {"number": 2.0, "median_distance_angstrom": 2.396}, "Te": {"number": 0.099, "median_distance_angstrom": 2.618}}, "Te": {"Ge": {"number": 1.51, "median_distance_angstrom": 2.631}, "Se": {"number": 0.09, "median_distance_angstrom": 2.618}, "Te": {"number": 0.59, "median_distance_angstrom": 2.775}}}, "spectrum": {"note": "Near and below the gap it includes the defect states that so fast a quench leaves. There one cell's transition can dominate, and so coarse a mesh can exaggerate it.", "photon_energy_ev": [0.3, 0.8, 1.3, 1.8, 2.3, 2.8, 3.3, 3.8], "epsilon_2": [0.0, 0.227, 1.909, 6.437, 8.555, 9.104, 9.126, 9.227]}, "each_cells_hse06_gap_between_levels_at_gamma_ev": [0.721, 1.094, 0.927, 1.079, 1.21, 1.067], "hse06_shift_of_the_spectrum_ev": 0.393, "each_cells_refractive_index": [3.446, 3.291, 3.566, 3.194, 3.318, 3.154], "notes_on_the_results": {"why_null": "Values of youngs_modulus_gpa and reuss_lower_bound_on_youngs_modulus_gpa that aren't known to be sound are left out.", "remarks": ["Cell 4 gave no response to a field. As VASP had left it, its ε∞ was very uneven or far too large, as a level in the gap can make it, and is left out.", "HSE06's highest filled and lowest empty levels at Γ may be a defect's.", "HSE06's shift is how much further apart it puts the six levels on each side of the gap, on average, than r²SCAN does.", "Tauc's line is fitted to the cells' mean r²SCAN spectrum of independent electrons, raised by HSE06's shift, where α is 100,000 to 400,000 cm⁻¹.", "The cells that have a spectrum have a mean density of 4.896 g/cm³.", "The index depends on the place and the shape of its cut. With a linear ramp from 0.2 eV below the cut to 0.2 eV above it, in place of the cap, it would be 3.344."]}, "run_times": ["melt and quench on a learned NEP in LAMMPS, and an anneal on PET-MAD-S 1.6, 6 runs (100 atoms): 703 to 890 s each on 4 vCPUs (AMD EPYC, Intel Xeon).", "r²SCAN+rVV10 relaxation in our DFT code, 6 runs (100 atoms): 122 to 560 s each on 8 vCPUs (AMD EPYC, Intel Xeon).", "r²SCAN optical spectrum and HSE06 levels in our DFT code, 6 runs (100 atoms): 126 to 404 s each on 16 vCPUs (AMD EPYC, Intel Xeon)."]}